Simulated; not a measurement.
{"formula": "Ba2Zr2O5", "space_group": "Imma", "property": "electric field gradients and quadrupole couplings", "method": {"name": "r²SCAN", "program": "dft", "known_error": "In our tests on 74 crystals, 83 quadrupole couplings of various elements lay typically 10% from the measured ones, and within 25% four times in five, though small ones can be far off."}, "notes": ["The gradients are for atoms at rest. Vzz is the tensor's principal value of largest size. A coupling is the size of eQVzz/h, for the isotope's tabulated quadrupole moment Q (Stone, IAEA, INDC(NDS)-0833, 2021). A site's number counts its element's sites in the structure's order."], "caution": "Some of these results are doubtful; see the notes after them.", "structure": {"cell": {"a": 5.988, "b": 16.837, "c": 5.939}, "sites": [["Ba", "8h", 0, 0.1221, 0.5003], ["Zr", "4a", 0, 0, 0], ["Zr", "4e", 0, 0.25, 0.0104], ["O", "4c", 0.25, 0.25, 0.25], ["O", "8g", 0.25, 0, 0.25], ["O", "8h", 0, 0.126, 0.9953]], "relaxed_in": "r²SCAN", "starting_structure": "a calculated one from the Open Quantum Materials Database"}, "values": {"sites": {"Ba": {"Vzz_1e21_V_per_m2": -3.72, "asymmetry": 0.59, "isotope": "137Ba", "quadrupole_coupling_size_MHz": 21.2, "highest_NQR_line_MHz": 11.2}, "Zr1": {"Vzz_1e21_V_per_m2": 1.39, "asymmetry": 0.23, "isotope": "91Zr", "quadrupole_coupling_size_MHz": 5.93, "highest_NQR_line_MHz": 1.76}, "Zr2": {"Vzz_1e21_V_per_m2": -8.93, "asymmetry": 0.82, "isotope": "91Zr", "quadrupole_coupling_size_MHz": 38.0, "highest_NQR_line_MHz": 10.3}, "O1": {"Vzz_1e21_V_per_m2": 1.67, "asymmetry": 0.3, "Vzz_axis": "at 80° to its shortest bond (to Zr)", "isotope": "17O", "quadrupole_coupling_size_MHz": 1.04, "highest_NQR_line_MHz": 0.305}, "O2": {"Vzz_1e21_V_per_m2": -0.79, "asymmetry": 0.11, "Vzz_axis": "towards a neighbouring Zr", "isotope": "17O", "quadrupole_coupling_size_MHz": 0.487, "highest_NQR_line_MHz": 0.146}, "O3": {"Vzz_1e21_V_per_m2": -1.49, "asymmetry": 0.14, "Vzz_axis": "towards a neighbouring Zr", "isotope": "17O", "quadrupole_coupling_size_MHz": 0.925, "highest_NQR_line_MHz": 0.276}}}, "ground_state": {"method": "r²SCAN", "program": "dft", "energy_above_hull_meV_per_atom": 102, "magnetic_order": "none"}, "notes_on_the_results": {"notes": ["By Löwdin's projections, O1's p orbital along the axis of Vzz holds 1.64 electrons, and the two across it 1.65 each on average; O2's p orbital along the axis of Vzz holds 1.66 electrons, and the two across it 1.67 each on average; O3's p orbital along the axis of Vzz holds 1.66 electrons, and the two across it 1.66 each on average. These counts move charge from anions to cations, so they compare only between sites with like neighbours, and to about 0.03 electron. In our tests an imbalance of under 0.2 electron followed the gradient poorly.", "At Ba, Zr1 and Zr2, a coarser mesh of k-points may change the gradient by up to a quarter, or by 0.04 × 10²¹ V/m² where it is small.", "Where the asymmetry is near 1, Vzz's sign and axis say little.", "The remaining notes are on the crystal's structure and ground state.", "The ground state's bands, in r²SCAN, touch or overlap only slightly, and that functional can close a real gap."]}, "run_times": {"this_property": ["r²SCAN single point with electric field gradients, 2 runs (18 atoms): 12 s (288 k-points) and 23 s (768 k-points) on 16 vCPUs (AMD EPYC).", "r²SCAN single point (18 atoms, 288 k-points): 18 s on 16 vCPUs (AMD EPYC).", "Together these used 14 vCPU-minutes."]}}